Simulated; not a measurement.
{"formula": "Mn2FeI6", "space_group": "C2/m", "property": "altermagnetism and spin splitting", "method": {"name": "r²SCAN+U+rVV10 (U = 1.7 eV on Mn and 2.5 eV on Fe)", "program": "dft", "known_error": "Its classing of a given order agreed with a second analysis for all 137 antiferromagnets in our tests, so it is as sure as the calculated order and structure."}, "notes": ["These values belong to the calculated collinear order, which may well not be the real one, and another order would have others.", "The values leave out spin–orbit coupling.", "The remaining notes are on the crystal's structure and ground state.", "In our tests on five chlorides and bromides, the gap in r²SCAN with a U was up to 1.5 eV too narrow.", "With spin–orbit coupling a gap in r²SCAN+U+rVV10 is usually too narrow, so it needn't be nearer the real one than the gap without.", "r²SCAN+U+rVV10 can choose the wrong magnetic order, or give one to a crystal that really has none.", "With a U, an order of the d orbitals can distort a crystal far more than it really does."], "caution": "The crystal's structure or ground state is in some doubt; see the notes after the results.", "structure": {"cell": {"a": 7.095, "b": 12.411, "c": 6.83, "beta": 90.18}, "sites": [["Mn", "4g", 0, 0.3314, 0], ["Fe", "2a", 0, 0, 0], ["I", "4i", 0.327, 0, 0.2406], ["I", "8j", 0.1644, 0.1647, 0.7571]], "relaxed_in": "r²SCAN+U+rVV10 (U = 1.7 eV on Mn and 2.5 eV on Fe)", "starting_structure": "a calculated one from the Alexandria database"}, "values": {"is_altermagnet": false, "largest_spin_moment_within_a_sphere_μB": 4.62}, "ground_state": {"method": "r²SCAN+U+rVV10", "program": "dft", "energy_above_hull_meV_per_atom": 1, "magnetic_order": "antiferromagnetic"}, "notes_on_the_results": {"notes": ["In the calculated order, spins are opposed in all of the Mn–Mn pairs at 4.08 Å and in 1/3 of the Fe–Mn pairs at 4.12 Å. The real crystal's pattern can be another.", "It isn't an altermagnet, since a translation takes one spin's atoms to the other's, which makes the two spins' bands the same at every k-point. None of the orders that were searched is one.", "The remaining notes are on the crystal's structure and ground state.", "The crystal's structure is within 0.1 Å of space group P-31m.", "The crystal's relaxation began in space group P-31m with 9 atoms in the primitive cell, and didn't keep that symmetry.", "The ground state's band edges weren't searched for again with spin–orbit coupling, so its gap with that may be too wide."]}}